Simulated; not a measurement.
{"formula": "C11H10O2", "space_group": "P-1", "property": "refractive index and optical absorption", "method": {"name": "r²SCAN+rVV10 by independent particles, moved to HSE06's gap, without excitons, local fields, phonons or spin–orbit coupling", "program": "dft", "known_error": "In our tests on three crystals of molecules or rare-gas atoms the refractive index was 6 to 9% too high, partly because their relaxed cells are denser than the measured ones."}, "notes": ["Local fields, which are strong in a molecule or a molecular ion, would lower the index most along its bonds, and can halve the birefringence, though they hardly changed a carbonate's.", "The onsets rest on HSE06's gap, which is too narrow in such crystals, and leave out excitons, which lower a real edge and so take back much of that error, or reverse it. In our two tests, that gap lay 0.3 and 0.4 eV above the measured edge of absorption.", "Coordinates of k are in the reciprocal axes of the conventional cell.", "The remaining notes are on the crystal's structure and ground state.", "In a crystal of molecules, the gap in r²SCAN+rVV10 was typically 35 to 45% narrower than by G₀W₀ in our tests."], "structure": {"cell": {"a": 6.248, "b": 6.646, "c": 10.21, "alpha": 83.9, "beta": 77.06, "gamma": 78.31}, "sites": [["C", "2i", 0.0082, 0.3126, 0.216], ["C", "2i", 0.0789, 0.803, 0.1366], ["C", "2i", 0.0906, 0.7786, 0.2816], ["C", "2i", 0.0713, 0.2352, 0.4793], ["C", "2i", 0.0921, 0.206, 0.6167], ["C", "2i", 0.1437, 0.7125, 0.5478], ["C", "2i", 0.1763, 0.671, 0.6786], ["C", "2i", 0.2266, 0.2561, 0.238], ["C", "2i", 0.2542, 0.2182, 0.3703], ["C", "2i", 0.3118, 0.7369, 0.3121], ["C", "2i", 0.4251, 0.2424, 0.1231], ["H", "2i", 0.0175, 0.6547, 0.8864], ["H", "2i", 0.0938, 0.1804, 0.874], ["H", "2i", 0.1472, 0.9371, 0.087], ["H", "2i", 0.1798, 0.6697, 0.084], ["H", "2i", 0.2578, 0.1766, 0.6397], ["H", "2i", 0.3434, 0.6211, 0.6966], ["H", "2i", 0.3818, 0.2277, 0.0272], ["H", "2i", 0.4204, 0.1735, 0.3919], ["H", "2i", 0.4982, 0.3815, 0.112], ["H", "2i", 0.4456, 0.8891, 0.8597], ["O", "2i", 0.3281, 0.7007, 0.4455], ["O", "2i", 0.4864, 0.7291, 0.2293]], "relaxed_in": "r²SCAN+rVV10", "starting_structure": "a measured one from the Crystallography Open Database"}, "values": {"refractive_index_at_long_wavelengths": 1.85, "electronic_permittivity": 3.43, "refractive_index_at_589_nm": 1.93, "refractive_index_at_589_nm_by_polarisation": {"at 4° from b": 1.57, "at 26° from a": 1.89, "at 34° from c": 2.28}, "birefringence_at_long_wavelengths": 0.58, "birefringence_at_589_nm": 0.702, "abbe_number": 13, "onset_of_direct_absorption_at_1_per_μm_eV": 3.74, "onset_above_band_gap_eV": 0.11, "onset_of_direct_absorption_at_10_per_μm_eV": 3.94, "direct_absorption_at_589_nm_per_μm": 0, "efficiency_of_an_ideal_solar_cell_0.5_μm_thick_by_direct_absorption_percent": 0.4}, "ground_state": {"method": "r²SCAN+rVV10", "program": "dft", "energy_above_hull_meV_per_atom": 161, "magnetic_order": "none"}, "notes_on_the_results": {"notes": ["Every transition is moved up by 0.71 eV, which makes the least direct gap 3.74 eV, as in HSE06. The band gap in HSE06 is 3.63 eV, and without phonons nothing is absorbed between the two.", "The transition across r²SCAN+rVV10's least direct gap, at the zone-boundary point k = (0, 0, 0.5), is forbidden or nearly so: its Kane energy 2|p|²/m is under 0.01 eV. The first transition at that point whose mean Kane energy is 1 eV or more lies 0.33 eV higher.", "Some polarisation reaches 1 per μm at 3.74 eV, and at 3.98 eV all of them do, a spread of 0.24 eV. The first polarisation lies at 23° from b and the last at 11° from a, 75° apart.", "Up to 11 eV, the mean ε₂, smoothed by 0.1 eV, has 6 peaks, of which the lowest in energy and the most prominent are 8.5 at 4.0 eV, 3.5 at 4.5 eV, 5.6 at 5.7 eV and 1.3 at 7.5 eV.", "The remaining notes are on the crystal's structure and ground state.", "Its volume ends 9% smaller than in the measured structure from which it began. The calculation leaves out thermal and zero-point expansion."]}, "run_times": {"this_property": ["HSE06 single point with band energies (46 atoms, 32 k-points, bands at 6 k-points): 45 s on 32 vCPUs (Intel Xeon).", "r²SCAN+rVV10 single point with independent-particle optics (46 atoms, 60 k-points, 170 bands, k·p interpolation between the k-points): 37 s on 16 vCPUs (Intel Xeon).", "r²SCAN+rVV10 single point with independent-particle optics (46 atoms, 60 k-points, 1 k-point for the optics, 63 empty bands): 28 s on 16 vCPUs (Intel Xeon).", "Together these used 41 vCPU-minutes."]}}